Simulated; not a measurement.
{"formula": "Nb3Ru4Zn", "space_group": "I4/mmm", "property": "orbital make-up of the electronic states", "method": {"name": "r²SCAN, with Löwdin's projections of the states", "program": "our DFT code", "known_error": "In our tests on 61 crystals, our DFT code and VASP agreed within 0.05 eV on a centre and 1 point on a share nine times in ten, but another choice of orbitals often changes a share by 10 to 60% of itself, and typically moves a centre by 0.1 eV, or by 0.3 for an early metal's d and 0.7 for a metal's p."}, "notes": ["Our DFT code projects the states on free atoms' orbitals, made orthogonal by Löwdin's method, and our own script averages over energy, so counts and shares are approximate.", "A shell's centre is the mean energy of the middle 80% of its filled states, over all its element's atoms, and its marks are the means around their 10% and 90% points. Its count includes its share of the bonds, so a formally empty shell has one too.", "In our tests against measurement (in arXiv:1505.05245 and arXiv:2007.11150), r²SCAN put the d states of Zn and Cd 1.6 to 3.2 eV too high.", "Energies are from the Fermi level, and states are counted down to −12 eV, or −17 for Nb 4d and Zn 3d. A shell may have gaps between its marks, so its centre is a mean and needn't be a level. Weight in a distant band can pull a mark far out, and the centre too.", "Densities of states are of both spins, and are converged to about 5%, except beside narrow peaks and in dips. Those at the Fermi level are averaged over about 0.1 eV, so beside a steep edge they take in its tail.", "The rest of the states lies in shells that aren't named, such as most elements' outer s, or in no orbital, as between the atoms. Most metals' empty p shells aren't projected on, so their neighbours' counts and shares take in part of that weight."], "caution": "The crystal's structure or ground state is in some doubt; see the notes after the results.", "values": {"filled_shells": {"Nb 4d": {"electrons_per_atom": 4.0, "centre_eV": -3.56, "lower_mark_eV": -5.4, "upper_mark_eV": -1.1}, "Ru 4d": {"electrons_per_atom": 7.3, "centre_eV": -3.31, "lower_mark_eV": -5.2, "upper_mark_eV": -1.6}, "Zn 3d": {"electrons_per_atom": 10.0, "centre_eV": -7.48, "lower_mark_eV": -7.6, "upper_mark_eV": -6.8}}, "states_at_the_fermi_level_per_eV_per_atom": 0.43, "mean_states_per_eV_per_atom_in_ranges_from_the_fermi_level": {"−1.5 to 0 eV": 0.37, "−0.3 to 0 eV": 0.3, "0 to 0.3 eV": 0.82, "0 to 1.5 eV": 1.2}, "shares_at_the_fermi_level_percent": {"Nb 4d": 56, "Ru 4d": 37, "the rest": 7}, "states_at_the_fermi_level_per_eV_per_atom_of_its_element": {"Nb 4d": 0.64, "Ru 4d": 0.32, "Zn 3d": 0.005}}, "structure": {"cell": {"a": 4.407, "c": 12.457}, "sites": [["Nb", "2a", 0, 0, 0], ["Nb", "4e", 0, 0, 0.2561], ["Ru", "8g", 0, 0.5, 0.1238], ["Zn", "2b", 0, 0, 0.5]], "relaxed_in": "r²SCAN", "starting_structure": "a guess, made by putting other elements into another crystal's structure, and relaxing or resizing it with learned potentials"}, "ground_state": {"method": "r²SCAN", "program": "our DFT code", "energy_above_hull_meV_per_atom": 0, "magnetic_order": "none"}, "notes_on_the_results": {"notes": ["Within 1.5 eV of the Fermi level the density of states, per eV and atom and averaged over about 0.1 eV, is highest (1.50) at +0.45 eV. Within 1.5 eV of the Fermi level it is lowest (0.20) at −0.60 eV.", "The remaining notes are on the crystal's structure and ground state.", "Learned potentials relaxed some other structures of this formula and put them higher, and DFT didn't calculate them, so one may still be lower."]}, "run_times": {"this_property": ["Our DFT code, r²SCAN single point with density of states (8 atoms, 9×9×9 k-mesh, 16×16×16 k-mesh for the density of states): 20 s on 16 vCPUs (AMD EPYC)."]}}